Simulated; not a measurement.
{"step": "CO* → C* + O*", "covered_by": "Si*, 18 in the cell, or 13.2 a nm²", "face": "C54-TiSi₂(111)", "about": "Part of a network of reactions for the thermal atomic layer deposition of TiSi2 on itself. The slab was cut from the crystal at rev-vdW-DF2's lattice (a = 4.805, b = 8.267, c = 8.541 Å), and is 6.9 Å thick, with its lowest 42% of atoms held and Si outermost. In rev-vdW-DF2 it had the lowest surface energy of 26 endings of 9 low-index faces that aren't polar, each in its smallest cell, at chemical potentials midway between those of the film's equilibria with its two neighbouring solids. In rev-vdW-DF2's tests of this slab with Cl, CO and an adatom, a finer k-mesh than the energies' moved an energy of adsorption by up to 0.01 eV (1.1%), a wider cell (where the site was the same) by 0.006 eV (0.5%), and more held layers by 0.04 eV (3.5%), where the percentages are of those energies' mean size. The film is taken to be this form of the crystal, though it may grow in another, or be amorphous.", "method": "Plane-wave PAW DFT in our DFT code. rev-vdW-DF2 made the structures and vibrations, from starts that learned potentials proposed, and r²SCAN+rVV10, optB88-vdW and RPBE are single points on those structures. optB88-vdW is close kin to rev-vdW-DF2, so their agreement shows little. RPBE has no dispersion, so it binds large fragments too weakly, to the slab and to each other. A star marks what is adsorbed. Energies are electronic, with no zero-point energy unless they say so. PET-MAD ran with D3 dispersion. The slab is Ti24Si48, with its lowest 30 atoms held, in a cell of 1.36 nm² by 25 Å, with a dipole correction. Its k-mesh is 2×2 shifted for structures and 3×3 for energies, which are extrapolated from a Gaussian smearing of 0.2 eV. Each energy had a search for lower electronic states. rev-vdW-DF2's also tested for a magnet, and the other methods have spin only where it found one. In a bond or a structure the slab's atoms are marked (s) and the layer's (l), and z is from the slab's highest atom under the layer alone. Atoms count as bonded within 1.22 times the sum of their covalent radii plus 0.1 Å, and hollows of different stacking aren't told apart. Wavenumbers are with the slab held still, so by the reduced mass the stretch of a bond to one of its atoms is too low, by up to about half where that atom is much the lighter. The layer is held still too, so the stretch of a heavy atom's bond to one of its light atoms can be several times too low. The layer serves as the surface. Its atoms stay near their places in the lowest arrangement found in which all touch the slab, and none of the slab's moves by over about 1.8 Å. Each energy is taken against that layer alone. Whatever the equation names is added to the whole layer. Whether such a layer would form, or last at a process's temperature, isn't tested here. Each reactant and product is at its lowest found, in a cell of its own with the whole layer.", "the_layer_alone_in_rev-vdW-DF2": {"copies_by_their_bonds": {"Si to 4 Si and 2 Ti": 6, "Si to 2 Si and 1 Ti": 6, "Si to 3 Si and 1 Ti": 3, "Si to 1 Si": 3}, "contacts_of_bonding_length_between_copies": {"Si–Si": 27}, "it_rebuilds_the_face": "It moves atoms of the slab by up to about 1.1 Å."}, "search": "The learned potential PET-MAD began 18 scans and 40 guesses with the bonds half made, and refined the lowest. DFT tried 2 of its lowest paths, and a lower one may exist. Moves between sites are taken to be faster than the step.", "known_errors": ["Against 15 barriers of small molecules on Ru, Rh, Ir and NiAl, derived from measurements (three are those of functionals that match molecular beams, one of them RPBE), the mean absolute error was 0.41 eV (46% of the mean size) in rev-vdW-DF2, 0.50 (55%) in r²SCAN+rVV10, 0.35 (39%) in optB88-vdW and 0.16 (18%) in RPBE. On average rev-vdW-DF2 put the 7 from the gas 0.56 eV (77%) too low, the 5 splittings on the surface 0.29 eV (31%) too low and the 3 recombinations 0.28 eV (22%) too high. In rev-vdW-DF2, 29 differences between them of over 0.2 eV (0.87 on average) were 58% off, and 86% had the right sign. So rev-vdW-DF2 missed our pass mark (0.2 eV and 25%, with differences under 50% off and 85% right in sign). RPBE met it. Trends between faces are barely tested. No measured case had a halogen, a precursor or a large ligand, or was on Mo or a silicide.", "That check is of clean faces. Among spectators only two values were checked, water's binding among O on Ru and CO's barrier to burning among O on Rh (with 0.44 of a layer, against the measured 0.5), and the mean absolute error was 0.18 eV (20% of the mean size) in rev-vdW-DF2, 0.33 (37%) in r²SCAN+rVV10, 0.18 (21%) in optB88-vdW and 0.27 (30%) in RPBE. These are too few for a pass.", "A lower arrangement may exist. A fragment that is no step's reactant has seldom had such a start.", "Of 161 random states and tops on covered faces, a search twice as long from another seed found one lower by over 0.1 eV for 29 (18%), by 1.12 eV at most, and only a higher one for 25. It found one for 1 of the 2 that had none.", "In 14 random cases with no spin in the narrower cells, VASP's r²SCAN+rVV10 gave the saddles' heights over their two ends within 0.008 eV of this program's on average (1.0% of their mean size), and 0.04 eV at worst."], "outcome": "The top is a saddle that was converged on DFT's forces, with a negative curvature along its mode. DFT relaxations from its two sides gave the structures before and after it. Those could stop at 0.05 eV/Å, so either may be a shelf and no true minimum.", "top_above_the_reactants_eV": {"covered": {"rev-vdW-DF2": 0.44, "optB88-vdW": 0.37}}, "top_above_the_free_molecule_eV": {"covered": {"rev-vdW-DF2": -0.43, "r²SCAN+rVV10": -0.77, "optB88-vdW": -0.53, "RPBE": 0.32, "range": "1.09 eV, 213% of their mean size (0.34 eV without RPBE)", "signs": "differ, but only by RPBE's"}}, "top_above_the_products_eV": {"covered": {"rev-vdW-DF2": 1.79, "r²SCAN+rVV10": 1.77, "optB88-vdW": 1.78, "RPBE": 1.65, "range": "0.14 eV, 8% of their mean size (0.02 eV without RPBE)"}}, "reaction_energy_eV": {"covered": {"rev-vdW-DF2": -1.35, "optB88-vdW": -1.41, "signs": "agree"}, "clean": {"rev-vdW-DF2": -1.02, "r²SCAN+rVV10": -1.06, "optB88-vdW": -1.07, "RPBE": -0.66}}, "rates": {"about": "By transition-state theory, at kT/h over the highest in free energy of the top and the two sides, with no tunnelling, diffusion or count of equivalent paths. Where two fragments meet, a constant is per site, and is to be multiplied by both coverages. The adsorbate's atoms vibrate harmonically on a rigid slab, with imaginary modes and those under 50 cm⁻¹ raised to that, which understates the entropy of what is loosely bound. They leave out the layer's own vibrations and the entropy of its arrangements.", "°C": [200, 300, 400], "forward": {"rev-vdW-DF2_zero_point_change_to_the_top_eV": -0.03, "rev-vdW-DF2_prefactor_over_the_top_at_300_°C_per_s": "1.0e+13", "log10_rate_constant_per_s": {"rev-vdW-DF2": [8.6, 9.4, 10.0], "r²SCAN+rVV10": [12.2, 12.4, 12.5], "optB88-vdW": [9.4, 10.1, 10.6], "RPBE": [9.5, 10.2, 10.6], "range": [3.6, 3.0, 2.5], "range_without_RPBE": [3.6, 3.0, 2.5]}}, "backward": {"rev-vdW-DF2_zero_point_change_to_the_top_eV": -0.02, "rev-vdW-DF2_prefactor_over_the_top_at_300_°C_per_s": "8.1e+12", "log10_rate_constant_per_s": {"rev-vdW-DF2": [-6.0, -2.7, -0.3], "r²SCAN+rVV10": [-5.8, -2.5, -0.2], "optB88-vdW": [-5.9, -2.6, -0.3], "RPBE": [-4.6, -1.5, 0.7], "range": [1.4, 1.2, 1.0], "range_without_RPBE": [0.2, 0.2, 0.1]}}, "from_the_gas": {"about": "Of an ideal gas that is trapped at every collision, and then either leaves or takes this step, on 15 sites a nm².", "collisions_per_site_and_s_at_10_Pa": [15000.0, 14000.0, 13000.0], "log10_chance_per_collision": {"rev-vdW-DF2": [-0.2, -0.6, -0.9], "r²SCAN+rVV10": [0.0, 0.0, 0.0], "optB88-vdW": [0.0, -0.1, -0.3], "RPBE": [-7.6, -7.0, -6.5], "range": [7.6, 7.0, 6.5], "range_without_RPBE": [0.2, 0.6, 0.9]}}}, "in_rev-vdW-DF2": {"apart": {"CO*": "C to 3 Si; O to 1 Si", "C*": "C to 4 Si", "O*": "O to 2 Si"}, "along_the_path": {"before": {"eV_against_the_top_on_the_structures_mesh": -0.51, "parting_C1–O2_Å": 1.43, "bonded": "C to 3 Si; O to 1 Si"}, "top": {"eV_against_the_top_on_the_structures_mesh": 0.0, "parting_C1–O2_Å": 1.94, "bonded": "C to 3 Si; O to 1 Si"}, "after": {"eV_against_the_top_on_the_structures_mesh": -1.05, "parting_C1–O2_Å": 3.59, "bonded": "C to 3 Si and 1 Ti; O to 1 Si"}}, "at_the_top": {"bonds_to_the_slab_Å": {"C1–Si(l)": [1.83, 1.88], "C1–Si(s)": [1.87], "O2–Si(l)": [1.62]}, "bader_charge_e": -3.18, "bader_charges_e": {"C1": -1.94, "O2": -1.24}, "work_function_eV": {"the_layer_alone": 4.98, "with_it": 4.92}, "wavenumbers_cm-1": "403i 178 289 658 710 768", "structure_Å": "C1 0.00 0.00 1.35; O2 1.16 0.66 2.75; Si(s) 0.88 0.76 -0.12; Si(l) -0.13 -1.82 1.17; Si(l) -1.62 0.94 1.20; Si(l) 2.37 1.24 1.83"}}, "notes": ["The clean face's top is no saddle."], "doubts": ["Some of these results are doubtful; see the notes after them."], "notes_on_the_results": {"doubts": ["CO* moves an atom of the slab or the layer by 1.23 Å, so it doesn't simply lie on the face as that was cut.", "C* on the clean face moves an atom of the slab by 1.31 Å, so it doesn't simply lie on the face as that was cut.", "The top moves distant atoms of the slab or the layer by up to 0.49 Å, so its energy may include a change of the face itself.", "The clean face's top moves an atom of the slab by 0.98 Å, so it doesn't simply lie on the face as that was cut."]}, "run_times": ["a search for a fragment's layers with the learned potential PET-MAD (102 atoms): 2,171 s on 16 vCPUs (AMD EPYC).", "anneals by molecular dynamics, and relaxations with a learned potential, and not DFT (90 atoms): 84 s on one shared H100.", "relaxations with a learned potential, and not DFT (90 atoms): 1 s on one shared H100.", "rev-vdW-DF2 relaxation of a slab in our DFT code, 5 runs (90 atoms): 55 to 216 s each on 16 vCPUs (AMD EPYC, Intel Xeon).", "rev-vdW-DF2 single point on a slab in our DFT code, with a search for lower electronic states, 4 runs (90 to 92 atoms): 19 to 580 s each on 16 vCPUs (AMD EPYC, Intel Xeon).", "a search for a fragment's poses with the learned potential PET-MAD (92 atoms): 199 s on 16 vCPUs (AMD EPYC).", "a search for a step's saddles with the learned potential PET-MAD (92 atoms): 1,101 s on 16 vCPUs (AMD EPYC).", "rev-vdW-DF2 search for a saddle and its ends in our DFT code, with the learned potential PET-MAD choosing the steps (92 atoms): 619 s on 16 vCPUs (AMD EPYC).", "r²SCAN+rVV10 single point on a slab in our DFT code, with a search for lower electronic states, 2 runs (90 to 92 atoms): 379 to 434 s each on 16 vCPUs (Intel Xeon).", "optB88-vdW single point on a slab in our DFT code, with a search for lower electronic states, 2 runs (90 to 92 atoms): 84 to 87 s each on 16 vCPUs (Intel Xeon).", "RPBE single point on a slab in our DFT code, with a search for lower electronic states, 2 runs (90 to 92 atoms): 45 to 62 s each on 16 vCPUs (Intel Xeon).", "rev-vdW-DF2 force constants of an adsorbate by finite differences in our DFT code (92 atoms): 366 s on 16 vCPUs (Intel Xeon)."]}